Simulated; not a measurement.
{"formula": "CaMg14ZnO16", "space_group": "P4/mmm", "property": "electric field gradients and quadrupole couplings", "method": {"name": "r²SCAN", "program": "dft", "known_error": "In our tests on 74 crystals, 83 quadrupole couplings of various elements lay typically 10% from the measured ones, and within 25% four times in five, though small ones can be far off."}, "notes": ["The gradients are for atoms at rest. Vzz is the tensor's principal value of largest size. A coupling is the size of eQVzz/h, for the isotope's tabulated quadrupole moment Q (Stone, IAEA, INDC(NDS)-0833, 2021). A site's number counts its element's sites in the structure's order.", "The remaining notes are on the crystal's structure and ground state.", "The gap in r²SCAN is typically 20 to 30% too narrow, by our tests."], "values": {"sites": {"Ca": {"Vzz_1e21_V_per_m2": -3.98, "asymmetry": 0.0, "isotope": "43Ca", "quadrupole_coupling_size_MHz": 3.93, "highest_NQR_line_MHz": 0.841}, "Mg1": {"Vzz_1e21_V_per_m2": -1.89, "asymmetry": 0.0, "isotope": "25Mg", "quadrupole_coupling_size_MHz": 9.1, "highest_NQR_line_MHz": 2.73}, "Mg2": {"Vzz_1e21_V_per_m2": -0.31, "asymmetry": 0.0, "isotope": "25Mg", "quadrupole_coupling_size_MHz": 1.5, "highest_NQR_line_MHz": 0.451}, "Mg3": {"Vzz_1e21_V_per_m2": -0.156, "asymmetry": 0.68, "isotope": "25Mg", "quadrupole_coupling_size_MHz": 0.75, "highest_NQR_line_MHz": 0.209}, "Mg4": {"Vzz_1e21_V_per_m2": 0.182, "asymmetry": 0.45, "isotope": "25Mg", "quadrupole_coupling_size_MHz": 0.876, "highest_NQR_line_MHz": 0.254}, "Zn": {"Vzz_1e21_V_per_m2": 0.8, "asymmetry": 0.0, "Vzz_axis": "along c (towards a neighbouring O)", "isotope": "67Zn", "quadrupole_coupling_size_MHz": 2.35, "highest_NQR_line_MHz": 0.705}, "O1": {"Vzz_1e21_V_per_m2": -6.06, "asymmetry": 0.0, "isotope": "17O", "quadrupole_coupling_size_MHz": 3.75, "highest_NQR_line_MHz": 1.13}, "O2": {"Vzz_1e21_V_per_m2": 3.33, "asymmetry": 0.0, "isotope": "17O", "quadrupole_coupling_size_MHz": 2.06, "highest_NQR_line_MHz": 0.619}, "O3": {"Vzz_1e21_V_per_m2": 0.71, "asymmetry": 0.08, "isotope": "17O", "quadrupole_coupling_size_MHz": 0.439, "highest_NQR_line_MHz": 0.131}, "O4": {"Vzz_1e21_V_per_m2": -0.135, "asymmetry": 0.39, "isotope": "17O", "quadrupole_coupling_size_MHz": 0.084, "highest_NQR_line_MHz": 0.024}, "O5": {"Vzz_1e21_V_per_m2": -2.72, "asymmetry": 0.13, "isotope": "17O", "quadrupole_coupling_size_MHz": 1.68, "highest_NQR_line_MHz": 0.503}, "O6": {"Vzz_1e21_V_per_m2": 1.51, "asymmetry": 0.41, "isotope": "17O", "quadrupole_coupling_size_MHz": 0.936, "highest_NQR_line_MHz": 0.272}}}, "structure": {"cell": {"a": 8.498, "c": 4.274}, "sites": [["Ca", "1a", 0, 0, 0], ["Mg", "2f", 0, 0.5, 0], ["Mg", "4j", 0.2535, 0.2535, 0], ["Mg", "4m", 0.256, 0, 0.5], ["Mg", "4o", 0.2509, 0.5, 0.5], ["Zn", "1c", 0.5, 0.5, 0], ["O", "1b", 0, 0, 0.5], ["O", "1d", 0.5, 0.5, 0.5], ["O", "2e", 0, 0.5, 0.5], ["O", "4k", 0.2505, 0.2505, 0.5], ["O", "4l", 0.2636, 0, 0], ["O", "4n", 0.2497, 0.5, 0]], "relaxed_in": "r²SCAN", "starting_structure": "a calculated one from the Materials Project"}, "ground_state": {"method": "r²SCAN", "program": "dft", "energy_above_hull_meV_per_atom": 42, "magnetic_order": "none"}, "run_times": {"this_property": ["r²SCAN single point with electric field gradients (32 atoms, 108 k-points): 19 s on 4 vCPUs (AMD EPYC)."]}}